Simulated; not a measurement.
{"series": "Zn(C2H5)(acac)* → Zn(acac)* + C2H5* (acac is acetylacetonate, C5H7O2), on the clean faces of conductors", "what_changes": "the face", "about": "These values are gathered from the members' own records, and the series may have further members that aren't given here. A pair of members is compared in the methods that have both. The methods disagree on it if two put it in opposite orders, each by more than any stated margin, and it's otherwise too close to tell if one is within that margin. Signs are counted likewise. A percentage is null where the mean size is within the margin. Agreement between methods doesn't show that they're right.", "quantities": [{"quantity": "the reaction's energy, in eV", "methods_and_checks": ["Plane-wave PAW DFT. rev-vdW-DF2 made the structures and vibrations, from starts that learned potentials proposed, and r²SCAN+rVV10, optB88-vdW and RPBE are single points on those structures. optB88-vdW is close kin to rev-vdW-DF2, so their agreement shows little, and RPBE has no dispersion, so it binds large fragments too weakly. A star marks what is adsorbed. Each fragment is alone in its cell on a clean face, where a film that grows is crowded and rough. Energies are electronic, with no zero-point energy unless they say so. Against 9 binding energies of H, O and small molecules on Ru, Rh and Ir, derived from measurements, the mean absolute error was 0.33 eV (29% of the mean size) in rev-vdW-DF2, 0.49 (43%) in r²SCAN+rVV10, 0.33 (29%) in optB88-vdW and 0.29 (25%) in RPBE. In rev-vdW-DF2, all of them were too strong. RPBE's error is mostly that of NH₃ and two alkanes, which it binds too weakly or not at all. In rev-vdW-DF2, 7 differences between them of over 0.2 eV (0.61 on average) were 25% off, and 100% had the right sign. So rev-vdW-DF2 missed our pass mark (0.2 eV and 25%, with differences under 50% off and 85% right in sign). Trends between faces are barely tested. No measured case had a halogen, a precursor or a large ligand, or was on Mo or a compound. In all 26 whole reactions that were checked against tabulated enthalpies (of metal halides, carbonyls and RuO₄), all four methods put the way from the gaseous precursor to the film too far uphill, by a mean 1.6 to 1.9 eV a molecule (47% to 57% of the mean size). Their spread doesn't show this error, and how it's shared among the steps is unknown."], "members": [{"member": "Co(0001)", "rev-vdW-DF2": -0.35, "r²SCAN+rVV10": -0.67, "optB88-vdW": -0.37, "RPBE": -0.96}, {"member": "Cu(111)", "rev-vdW-DF2": 0.07, "r²SCAN+rVV10": 0.03, "optB88-vdW": 0.15, "RPBE": -0.25}, {"member": "Ir(111)", "rev-vdW-DF2": -0.28, "r²SCAN+rVV10": -0.18, "optB88-vdW": -0.29, "RPBE": -0.32}, {"member": "Ni(111)", "rev-vdW-DF2": -0.17, "r²SCAN+rVV10": -0.09, "optB88-vdW": -0.16, "RPBE": -0.86}, {"member": "Pt(111)", "note": "Zn(C2H5)(acac)* is 0.42 eV higher in rev-vdW-DF2 in the lowest pose found with no bond past the usual limit. Zn(C2H5)(acac)* has a pose 0.32 eV lower in rev-vdW-DF2 that counts as broken, though its Zn–C distance is only 2.66 Å, so its energy depends on where a bond is taken to end.", "rev-vdW-DF2": -0.63, "r²SCAN+rVV10": -0.54, "optB88-vdW": -0.7, "RPBE": -0.9}, {"member": "Rh(111)", "rev-vdW-DF2": -0.16, "r²SCAN+rVV10": -0.07, "optB88-vdW": -0.17, "RPBE": -0.19}, {"member": "Ru(0001)", "rev-vdW-DF2": -0.3, "r²SCAN+rVV10": -0.36, "optB88-vdW": -0.17, "RPBE": 0.07}], "agreement": {"margin": 0.05, "all methods but RPBE": {"on_each_member's_sign": {"agree": 6, "disagree": 0, "too_close_to_tell": 1}, "on_each_pair's_order": {"agree": 15, "disagree": 2, "too_close_to_tell": 4}}, "all methods": {"on_each_member's_sign": {"agree": 5, "disagree": 2}, "on_each_pair's_order": {"agree": 11, "disagree": 7, "too_close_to_tell": 3}}, "r²SCAN+rVV10 against rev-vdW-DF2": {"on_each_member's_sign": {"agree": 6, "disagree": 0, "too_close_to_tell": 1}, "on_each_pair's_order": {"agree": 17, "disagree": 1, "too_close_to_tell": 3}, "mean_difference": -0.00857, "mean_absolute_difference_as_percent_of_the_mean_size": 39.8, "mean_absolute_difference_in_changes_between_members_as_percent_of_their_mean_size": 64.8}, "optB88-vdW against rev-vdW-DF2": {"on_each_member's_sign": {"agree": 7, "disagree": 0}, "on_each_pair's_order": {"agree": 16, "disagree": 0, "too_close_to_tell": 5}, "mean_difference": 0.0157, "mean_absolute_difference_as_percent_of_the_mean_size": 16.8, "mean_absolute_difference_in_changes_between_members_as_percent_of_their_mean_size": 31.4}, "RPBE against rev-vdW-DF2": {"on_each_member's_sign": {"agree": 5, "disagree": 2}, "on_each_pair's_order": {"agree": 11, "disagree": 6, "too_close_to_tell": 4}, "mean_difference": -0.227, "mean_absolute_difference_as_percent_of_the_mean_size": 118.9, "mean_absolute_difference_in_changes_between_members_as_percent_of_their_mean_size": 177.0}}}, {"quantity": "the barrier, as the rise from the reactants to the highest of them, the top and the products, in eV", "methods_and_checks": ["Plane-wave PAW DFT. rev-vdW-DF2 made the structures and vibrations, from starts that learned potentials proposed, and r²SCAN+rVV10, optB88-vdW and RPBE are single points on those structures. optB88-vdW is close kin to rev-vdW-DF2, so their agreement shows little, and RPBE has no dispersion, so it binds large fragments too weakly. A star marks what is adsorbed. Each fragment is alone in its cell on a clean face, where a film that grows is crowded and rough. Energies are electronic, with no zero-point energy unless they say so. Against 15 barriers of small molecules on Ru, Rh, Ir and NiAl, derived from measurements (three are those of functionals that match molecular beams, one of them RPBE), the mean absolute error was 0.41 eV (46% of the mean size) in rev-vdW-DF2, 0.50 (55%) in r²SCAN+rVV10, 0.35 (39%) in optB88-vdW and 0.16 (18%) in RPBE. On average rev-vdW-DF2 put the 7 from the gas 0.56 eV (77%) too low, the 5 splittings on the surface 0.29 eV (31%) too low and the 3 recombinations 0.28 eV (22%) too high. In rev-vdW-DF2, 29 differences between them of over 0.2 eV (0.87 on average) were 58% off, and 86% had the right sign. So rev-vdW-DF2 missed our pass mark (0.2 eV and 25%, with differences under 50% off and 85% right in sign). RPBE met it. Trends between faces are barely tested. No measured case had a halogen, a precursor or a large ligand, or was on Mo or a silicide. In all 26 whole reactions that were checked against tabulated enthalpies (of metal halides, carbonyls and RuO₄), all four methods put the way from the gaseous precursor to the film too far uphill, by a mean 1.6 to 1.9 eV a molecule (47% to 57% of the mean size). Their spread doesn't show this error, and how it's shared among the steps is unknown."]}]}